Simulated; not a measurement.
{"formula": "SrPt2In", "space_group": "R-3m", "property": "plasma frequency and Fermi velocity", "method": {"name": "r²SCAN", "program": "The DFT code and BoltzTraP2 26.3.1", "known_error": "In our tests on 28 metals, its plasma frequencies missed the measured ones by 13% in the median and were mostly too high, most of all in the magnets Fe and FeSn, at 1.7 and 2.6 times the measured."}, "notes": ["BoltzTraP2 interpolated the bands from 1465 irreducible k-points. The sums over the Fermi surface are at 300 K, without spin–orbit coupling. The plasma frequency is Drude's, unscreened. All electrons are taken to have one mean free path λ, which isn't calculated. Correlations that make electrons heavier are left out."], "structure": {"cell": {"a": 4.622, "c": 15.609}, "sites": [["Sr", "3a", 0, 0, 0], ["Pt", "6c", 0, 0, 0.1977], ["In", "3b", 0, 0, 0.5]], "relaxed_in": "r²SCAN", "starting_structure": "a calculated one from the Alexandria database"}, "values": {"plasma_frequency_eV": 5.27, "rms_fermi_velocity_1e5_m_per_s": 8.67, "resistivity_times_mean_free_path_1e-16_ohm_m2": 16.0, "lowest_plasma_frequency_eV": 2.43, "highest_plasma_frequency_eV": 6.22, "resistivity_times_mean_free_path_along_best_axis_1e-16_ohm_m2": 11.8, "resistivity_times_mean_free_path_along_worst_axis_1e-16_ohm_m2": 59.2}, "ground_state": {"method": "r²SCAN", "program": "dft", "energy_above_hull_meV_per_atom": 78, "magnetic_order": "none"}, "notes_on_the_results": {"notes": ["The plasma frequency is 6.22 eV in the ab plane and 2.43 along c, with a root mean square of 5.27. On their own k-mesh, these sums have 0.34 states per eV and atom at the Fermi level.", "The resistivity times λ is 11.8 × 10⁻¹⁶ Ω m² in the ab plane and 59.2 along c, with a harmonic mean of 16.0."]}, "run_times": {"this_property": ["r²SCAN single point with band energies, 5 runs (4 atoms, 675 k-points): from 13 s (bands at 80 k-points) to 19 s (bands at 320 k-points) on 4 vCPUs, summing to 82 s.", "r²SCAN single point with band energies, 2 runs (4 atoms, 675 k-points): 8 s (bands at 550 k-points) and 19 s (bands at 1,465 k-points) on 16 vCPUs.", "BoltzTraP2, band interpolation and Boltzmann transport, 4 runs (4 atoms, 3 bands): from 6 s (208 irreducible k-points) to 17 s (1,465 irreducible k-points) on 4 vCPUs (AMD EPYC), summing to 40 s.", "Together these used 15 vCPU-minutes."]}}